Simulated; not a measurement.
{"formula": "Bi2MgS4", "space_group": "R-3m", "property": "Bader charges", "method": {"name": "r²SCAN+rVV10, with Bader's analysis of the density", "program": "our DFT code", "known_error": "In our tests on over 100 crystals, our DFT code's and VASP's mean charges of an element differed by 0.01 e in the median, and by about 0.3 e at most, in perchlorates, where our DFT code's match a calculation with all the electrons."}, "notes": ["Sites are numbered by element in the order of the structure's list, and are given only where an element's atoms differ by 0.05 e or more.", "A Bader charge is not an oxidation state: in a salt it's usually smaller, and in an alloy it also counts how the atoms share the space.", "Our own script averages the atoms' charges, and gives any maximum of the density on a bond between two like atoms of a non-metal or metalloid to those atoms.", "The values leave out spin–orbit coupling.", "The remaining notes are on the crystal's structure and ground state.", "Without spin–orbit coupling, the gap in r²SCAN+rVV10 of a compound of Pb, Bi or Po can be far wider than the real one, as it is in PbTe and Bi₂Te₃.", "With spin–orbit coupling a gap in r²SCAN+rVV10 is usually too narrow, so it needn't be nearer the real one than the gap without."], "caution": "The crystal's structure or ground state is in some doubt; see the notes after the results.", "structure": {"cell": {"a": 3.925, "c": 37.413}, "sites": [["Mg", "3a", 0, 0, 0], ["Bi", "6c", 0, 0, 0.4225], ["S", "6c", 0, 0, 0.1285], ["S", "6c", 0, 0, 0.2963]], "relaxed_in": "r²SCAN+rVV10", "starting_structure": "a guess, made by putting other elements into a structure that a learned potential had relaxed, and scaling its cell"}, "values": {"mean_charges_e": {"Bi": 1.32, "Mg": 1.7, "S": -1.09}, "charges_of_unlike_sites_e": {"S1": -0.8, "S2": -1.37}, "mean_basin_volumes_Å3": {"Mg": 6.0, "Bi": 21.8, "S": 29.2}}, "ground_state": {"method": "r²SCAN+rVV10", "program": "our DFT code", "energy_above_hull_meV_per_atom": 48, "magnetic_order": "none"}, "notes_on_the_results": {"notes": ["The remaining notes are on the crystal's structure and ground state.", "Another structure of this formula, one from OQMD in space group C2/m, lies 48 meV per atom below the crystal."]}, "run_times": {"this_property": ["Our DFT code, r²SCAN+rVV10 single point with Bader charges (7 atoms, 256 k-points): 14 s on 4 vCPUs (Intel Xeon)."]}}